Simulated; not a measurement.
{"formula": "Ca2MgMoO6", "space_group": "P2_1/c", "property": "refractive index and optical absorption", "method": {"name": "r²SCAN by independent particles, moved to HSE06's gap, without excitons, local fields, phonons or spin–orbit coupling", "program": "dft", "known_error": "In our tests on 54 crystals with direct gaps over 1.2 eV, it missed the refractive index measured below the gap by 3% on average, while Abbe numbers were about a quarter too high, and absorption near the edge was often only half the measured."}, "notes": ["The onsets share the error of HSE06's gap. In our tests on 25 oxides of early transition metals to which it gave 2 to 4 eV, HSE06 missed the measured gap, mostly an edge of absorption, by 0.4 eV on average, and was usually too wide.", "The remaining notes are on the crystal's structure and ground state.", "The gap in r²SCAN is typically 20 to 30% too narrow, by our tests."], "values": {"refractive_index_at_long_wavelengths": 2.17, "electronic_permittivity": 4.72, "refractive_index_at_589_nm": 2.27, "refractive_index_at_589_nm_by_polarisation": {"at 8° from c": 2.25, "along b": 2.28, "nearly perpendicular to the bc plane": 2.28}, "birefringence_at_long_wavelengths": 0.024, "birefringence_at_589_nm": 0.029, "abbe_number": 16, "onset_of_direct_absorption_at_1_per_μm_eV": 4.06, "onset_above_band_gap_eV": 0.12, "onset_of_direct_absorption_at_10_per_μm_eV": 4.23, "direct_absorption_at_589_nm_per_μm": 0, "efficiency_of_an_ideal_solar_cell_0.5_μm_thick_by_direct_absorption_percent": 0.0}, "structure": {"cell": {"a": 5.39, "b": 5.551, "c": 9.378, "beta": 124.97}, "sites": [["Ca", "4e", 0.236, 0.0523, 0.7479], ["Mg", "2a", 0, 0, 0], ["Mo", "2d", 0.5, 0, 0.5], ["O", "4e", 0.1698, 0.195, 0.4563], ["O", "4e", 0.2592, 0.716, 0.4511], ["O", "4e", 0.348, 0.0272, 0.2595]], "relaxed_in": "r²SCAN", "starting_structure": "a calculated one from the Alexandria database"}, "ground_state": {"method": "r²SCAN", "program": "dft", "energy_above_hull_meV_per_atom": 0, "magnetic_order": "none"}, "notes_on_the_results": {"notes": ["Every transition is moved up by 0.99 eV, which makes the least direct gap 4.02 eV, as in HSE06. The band gap in HSE06 is 3.94 eV, and without phonons nothing is absorbed between the two.", "The transition across r²SCAN's least direct gap, at Γ, is weak: its Kane energy 2|p|²/m is 0.39 eV, as a mean over polarisations. That is summed over the 3 transitions within about 0.03 eV of the lowest. The first transition at that point whose mean Kane energy is 1 eV or more lies 0.25 eV higher.", "Some polarisation reaches 1 per μm at 4.04 eV, and at 4.13 eV all of them do, a spread of 0.09 eV. The first polarisation lies along b and the last at 8° from a, 90° apart.", "Up to 11 eV, the mean ε₂, smoothed, has peaks of 10 at 4.6 eV and 6.7 at 9.7 eV."]}, "run_times": {"this_property": ["HSE06 single point with band energies (20 atoms, 54 k-points, bands at 9 k-points): 50 s on 16 vCPUs (AMD EPYC).", "r²SCAN single point with independent-particle optics, 2 runs (20 atoms, 72 k-points): 25 s (1 k-point for the optics, 60 empty bands) and 13 min (84 empty bands) on 4 vCPUs (AMD EPYC).", "Together these used 66 vCPU-minutes."]}}